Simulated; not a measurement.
{"formula": "La3Al4Si4", "space_group": "Immm", "property": "plasma frequency and Fermi velocity", "method": {"name": "r²SCAN", "program": "The DFT code and BoltzTraP2 26.3.1", "known_error": "In our tests on 28 metals, its plasma frequencies missed the measured ones by 13% in the median and were mostly too high, most of all in the magnets Fe and FeSn, at 1.7 and 2.6 times the measured."}, "notes": ["BoltzTraP2 interpolated the bands from 5888 irreducible k-points. The sums over the Fermi surface are at 300 K, without spin–orbit coupling. The plasma frequency is Drude's, unscreened. All electrons are taken to have one mean free path λ, which isn't calculated. Correlations that make electrons heavier are left out."], "values": {"plasma_frequency_eV": 3.44, "rms_fermi_velocity_1e5_m_per_s": 4.3, "resistivity_times_mean_free_path_1e-16_ohm_m2": 19.9, "lowest_plasma_frequency_eV": 3.35, "highest_plasma_frequency_eV": 3.55, "resistivity_times_mean_free_path_along_best_axis_1e-16_ohm_m2": 18.3, "resistivity_times_mean_free_path_along_worst_axis_1e-16_ohm_m2": 21.2}, "structure": {"cell": {"a": 4.203, "b": 4.38, "c": 25.55}, "sites": [["La", "2a", 0, 0, 0], ["La", "4j", 0.5, 0, 0.143], ["Al", "4i", 0, 0, 0.2492], ["Al", "4j", 0.5, 0, 0.4045], ["Si", "4i", 0, 0, 0.453], ["Si", "4j", 0.5, 0, 0.306]], "relaxed_in": "r²SCAN", "starting_structure": "a calculated one from the Alexandria database"}, "ground_state": {"method": "r²SCAN", "program": "dft", "energy_above_hull_meV_per_atom": 68, "magnetic_order": "none"}, "notes_on_the_results": {"notes": ["The plasma frequency is 3.55 eV along b, 3.40 along a and 3.35 along c, with a root mean square of 3.44. On their own k-mesh, these sums have 0.52 states per eV and atom at the Fermi level.", "The resistivity times λ is 18.3 × 10⁻¹⁶ Ω m² along b, 20.3 along a and 21.2 along c, with a harmonic mean of 19.9.", "The remaining notes are on the crystal's structure and ground state.", "The crystal's relaxation began in space group C2/m with 11 atoms in the primitive cell, and ended within 0.03 Å of the higher symmetry of space group Immm."]}, "run_times": {"this_property": ["r²SCAN single point with band energies, 11 runs (11 atoms, 200 k-points): from 9 s (bands at 95 k-points) to 40 s (bands at 1,963 k-points) on 16 vCPUs (AMD EPYC), summing to 4.4 min.", "BoltzTraP2, band interpolation and Boltzmann transport, 4 runs (11 atoms, 6 bands): from 4 s (95 irreducible k-points) to 15 s (1,897 irreducible k-points) on 4 vCPUs (Intel Xeon), summing to 28 s.", "BoltzTraP2, band interpolation and Boltzmann transport (11 atoms, 6 bands, 5,888 irreducible k-points): 2.8 min on 32 vCPUs (AMD EPYC).", "Together these used 2.7 vCPU-hours."]}}